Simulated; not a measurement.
{"formula": "Sr2ZnSn2OS6", "space_group": "P-42_1m", "property": "formation and cohesive energy", "units": {"formation energy": "eV per atom", "cohesive energy": "eV per atom"}, "notes": ["These energies are for 0 K, without zero-point motion, and without spin–orbit coupling unless their method names it.", "The starting structure is a measured one from the Crystallography Open Database, with 24 atoms in the primitive cell.", "A method without structure_from relaxed the crystal itself. Its time sums all of its runs on this crystal, with any search of magnetic orders. A method with structure_from starts from that ground state, whose runs its time leaves out, and so does one with relaxed_again_from, which then relaxes the crystal by its own method. Runs on elements and free atoms, which many crystals share, are mostly left out too. Machines differ, so like runs' times can differ severalfold. K-points are counted before symmetry."], "calculated": {"the local density approximation": [{"method": "LDA", "program": "our DFT code", "notes": ["Its PAW files were made for PBE, and in tests two programs' LDA formation energies typically differed by 0.01 eV per atom, and by 0.02 in oxides."], "values": {"formation energy": -1.29}, "vCPU_hours": 0.23, "longest_run": "Our DFT code, LDA relaxation (24 atoms, 16 k-points, 7 steps): 32 s on 4 vCPUs (AMD EPYC)"}], "GGAs": [{"method": "BLYP", "program": "our DFT code", "values": {"formation energy": -1.265}, "vCPU_hours": 0.24, "longest_run": "Our DFT code, BLYP single point (24 atoms, 72 k-points): 29 s on 4 vCPUs (AMD EPYC)"}, {"method": "PBE", "program": "VASP 6.6.1", "values": {"formation energy": -1.22}}, {"method": "PBE", "program": "our DFT code", "values": {"formation energy": -1.223}, "vCPU_hours": 0.18, "longest_run": "Our DFT code, PBE single point (24 atoms, 72 k-points): 27 s on 4 vCPUs (AMD EPYC)"}, {"method": "PBEsol", "program": "our DFT code", "values": {"formation energy": -1.239}, "vCPU_hours": 0.17, "longest_run": "Our DFT code, PBEsol single point (24 atoms, 72 k-points): 28 s on 4 vCPUs (AMD EPYC)"}, {"method": "PBEsol", "program": "VASP 6.6.1", "values": {"formation energy": -1.237}}, {"method": "revPBE", "program": "our DFT code", "values": {"formation energy": -1.167}, "vCPU_hours": 0.21, "longest_run": "Our DFT code, revPBE relaxation (24 atoms, 16 k-points, 7 steps): 36 s on 4 vCPUs (AMD EPYC)", "notes_on_the_results": {"notes": ["Its formation energy is from fcc Sr (space group Fm-3m, ferromagnetic in revPBE, unlike the real metal), hcp Zn (space group P6_3/mmc), grey Sn (space group Fd-3m), O₂ molecules and orthorhombic S₈ (space group Fddd)."]}}, {"method": "RPBE", "program": "our DFT code", "values": {"formation energy": -1.165}, "vCPU_hours": 0.21, "longest_run": "Our DFT code, RPBE relaxation (24 atoms, 16 k-points, 8 steps): 41 s on 4 vCPUs (AMD EPYC)", "notes_on_the_results": {"notes": ["Its formation energy is from fcc Sr (space group Fm-3m, ferromagnetic in RPBE, unlike the real metal), hcp Zn (space group P6_3/mmc), grey Sn (space group Fd-3m), O₂ molecules and orthorhombic S₈ (space group Fddd)."]}}], "GGAs with dispersion forces": [{"method": "BEEF-vdW", "program": "VASP 6.6.1", "values": {"formation energy": -1.276}}, {"method": "optB86b-vdW", "program": "VASP 6.6.1", "values": {"formation energy": -1.299}}, {"method": "optB88-vdW", "program": "VASP 6.6.1", "values": {"formation energy": -1.34}}, {"method": "PBE+D3", "program": "our DFT code", "values": {"formation energy": -1.267}, "vCPU_hours": 0.2, "longest_run": "Our DFT code, PBE+D3 relaxation (24 atoms, 16 k-points, 6 steps): 32 s on 4 vCPUs (AMD EPYC)"}, {"method": "rev-vdW-DF2", "program": "VASP 6.6.1", "values": {"formation energy": -1.296}}, {"method": "revPBE+D3", "program": "our DFT code", "values": {"formation energy": -1.264}, "vCPU_hours": 0.18, "longest_run": "Our DFT code, revPBE+D3 relaxation (24 atoms, 16 k-points, 6 steps): 25 s on 4 vCPUs (AMD EPYC)"}, {"method": "rVV10", "program": "VASP 6.6.1", "values": {"formation energy": -1.292}}, {"method": "vdW-DF-cx", "program": "VASP 6.6.1", "values": {"formation energy": -1.275}}, {"method": "vdW-DF2", "program": "VASP 6.6.1", "values": {"formation energy": -1.357}}, {"method": "vdW-DF3-opt2", "program": "VASP 6.6.1", "values": {"formation energy": -1.298}}], "meta-GGAs": [{"method": "LAK", "program": "VASP 6.6.1", "values": {"formation energy": -1.449}}, {"method": "MS2", "program": "VASP 6.6.1", "values": {"formation energy": -1.311}}, {"method": "r²SCAN", "program": "our DFT code", "values": {"formation energy": -1.413, "cohesive energy": 4.09}, "vCPU_hours": 0.28, "longest_run": "Our DFT code, r²SCAN single point with band energies (24 atoms, 16 k-points, bands at 13 k-points): 46 s on 4 vCPUs (AMD EPYC)"}, {"method": "r²SCAN", "program": "VASP 6.6.1", "values": {"formation energy": -1.415, "cohesive energy": 4.07}}, {"method": "r²SCAN", "program": "ABINIT 10.8.3", "notes": ["With this program's PAW files, the formation energies of some oxides, nitrides and fluorides lay 0.04 to 0.07 eV per atom from another program's in tests."], "values": {"formation energy": -1.418}}, {"method": "r²SCAN+D3", "program": "our DFT code", "values": {"formation energy": -1.432}, "vCPU_hours": 0.22, "longest_run": "Our DFT code, r²SCAN+D3 single point (24 atoms, 72 k-points): 37 s on 4 vCPUs (AMD EPYC)", "notes_on_the_results": {"notes": ["Its formation energy is from fcc Sr (space group Fm-3m, ferromagnetic in r²SCAN+D3, unlike the real metal; the moments lower it by about 8 meV per atom), hcp Zn (space group P6_3/mmc), grey Sn (space group Fd-3m), O₂ molecules and orthorhombic S₈ (space group Fddd)."]}}, {"method": "r²SCAN+D4", "program": "our DFT code", "values": {"formation energy": -1.428}, "vCPU_hours": 0.21, "longest_run": "Our DFT code, r²SCAN+D4 single point (24 atoms, 16 k-points, spin-polarised): 34 s on 4 vCPUs (AMD EPYC)", "notes_on_the_results": {"notes": ["Its formation energy is from fcc Sr (space group Fm-3m, ferromagnetic in r²SCAN+D4, unlike the real metal; the moments lower it by about 8 meV per atom), hcp Zn (space group P6_3/mmc), grey Sn (space group Fd-3m), O₂ molecules and orthorhombic S₈ (space group Fddd)."]}}, {"method": "r²SCAN+rVV10", "program": "our DFT code", "values": {"formation energy": -1.427, "cohesive energy": 4.24}, "vCPU_hours": 0.36, "longest_run": "Our DFT code, r²SCAN+rVV10 single point (24 atoms, 16 k-points, spin-polarised): 34 s on 4 vCPUs (AMD EPYC)", "notes_on_the_results": {"notes": ["Its formation energy is from fcc Sr (space group Fm-3m, ferromagnetic in r²SCAN+rVV10, unlike the real metal; the moments lower it by about 8 meV per atom), hcp Zn (space group P6_3/mmc), grey Sn (space group Fd-3m), O₂ molecules and orthorhombic S₈ (space group Fddd)."]}}, {"method": "SCAN", "program": "VASP 6.6.1", "values": {"formation energy": -1.38}, "notes_on_the_results": {"notes": ["Its formation energy is from fcc Sr (space group Fm-3m, ferromagnetic in SCAN, unlike the real metal), hcp Zn (space group P6_3/mmc), grey Sn (space group Fd-3m), O₂ molecules and orthorhombic S₈ (space group Fddd)."]}}, {"method": "r²SCAN+rVV10, corrected for spin–orbit coupling", "program": "our DFT code", "structure_from": "r²SCAN+rVV10", "spin_orbit_shift_from": {"formation energy": "r²SCAN+rVV10+SOC in our DFT code"}, "values": {"formation energy": -1.425}, "vCPU_hours": 0.11, "longest_run": "Our DFT code, r²SCAN+rVV10+SOC single point with band energies (24 atoms, 12 k-points, bands at 10 k-points): 24 s on 16 vCPUs (AMD EPYC)", "notes_on_the_results": {"notes": ["Its formation energy is from fcc Sr (space group Fm-3m, ferromagnetic in r²SCAN+rVV10, unlike the real metal; the moments lower it by about 8 meV per atom), hcp Zn (space group P6_3/mmc), grey Sn (space group Fd-3m), O₂ molecules and orthorhombic S₈ (space group Fddd)."]}}, {"method": "r²SCAN, corrected for spin–orbit coupling", "program": "our DFT code", "structure_from": "r²SCAN", "spin_orbit_shift_from": {"formation energy": "r²SCAN+SOC in our DFT code"}, "values": {"formation energy": -1.411}, "vCPU_hours": 0.12, "longest_run": "Our DFT code, r²SCAN+SOC single point with band energies (24 atoms, 12 k-points, bands at 11 k-points): 27 s on 16 vCPUs (AMD EPYC)"}], "hybrid functionals": [{"method": "B3LYP", "program": "our DFT code", "values": {"formation energy": -1.385}, "vCPU_hours": 2.9, "longest_run": "Our DFT code, B3LYP single point (24 atoms, 16 k-points): 4.0 min on 32 vCPUs (Intel Xeon)"}, {"method": "HSE06", "program": "our DFT code", "values": {"formation energy": -1.334}, "vCPU_hours": 1.1, "longest_run": "Our DFT code, HSE06 relaxation (24 atoms, 8 k-points, 5 steps): 52 s on 16 vCPUs (AMD EPYC)", "notes_on_the_results": {"notes": ["Its formation energy is from fcc Sr (space group Fm-3m, ferromagnetic in the lowest state that our search found in HSE06, unlike the real metal; the moments lower it by about 5 meV per atom), hcp Zn (space group P6_3/mmc), grey Sn (space group Fd-3m), O₂ molecules and orthorhombic S₈ (space group Fddd)."]}}, {"method": "HSE06", "program": "VASP 6.6.1", "values": {"formation energy": -1.329}}, {"method": "HSE06+D3", "program": "our DFT code", "values": {"formation energy": -1.398}, "vCPU_hours": 0.92, "longest_run": "Our DFT code, HSE06+D3 relaxation (24 atoms, 8 k-points, 6 steps): 57 s on 16 vCPUs (AMD EPYC)", "notes_on_the_results": {"notes": ["Its formation energy is from fcc Sr (space group Fm-3m, ferromagnetic in the lowest state that our search found in HSE06+D3, unlike the real metal; the moments lower it by about 5 meV per atom), hcp Zn (space group P6_3/mmc), grey Sn (space group Fd-3m), O₂ molecules and orthorhombic S₈ (space group Fddd)."]}}, {"method": "HSEsol", "program": "our DFT code", "values": {"formation energy": -1.356}, "vCPU_hours": 2.2, "longest_run": "Our DFT code, HSEsol relaxation (24 atoms, 8 k-points, 6 steps): 5.5 min on 16 vCPUs (AMD EPYC)", "notes_on_the_results": {"notes": ["Its formation energy is from fcc Sr (space group Fm-3m, ferromagnetic in the lowest state that our search found in HSEsol, unlike the real metal), hcp Zn (space group P6_3/mmc), grey Sn (space group Fd-3m), O₂ molecules and orthorhombic S₈ (space group Fddd)."]}}, {"method": "PBE0", "program": "our DFT code", "values": {"formation energy": -1.349}, "vCPU_hours": 1.7, "longest_run": "Our DFT code, PBE0 single point (24 atoms, 16 k-points): 2.1 min on 32 vCPUs (Intel Xeon)"}, {"method": "r²SCAN0", "program": "our DFT code", "values": {"formation energy": -1.463}, "vCPU_hours": 1.1, "longest_run": "Our DFT code, r²SCAN0 relaxation (24 atoms, 8 k-points, 5 steps): 2.6 min on 16 vCPUs (Intel Xeon)", "notes_on_the_results": {"notes": ["Its formation energy is from fcc Sr (space group Fm-3m, ferromagnetic in the lowest state that our search found in r²SCAN0, unlike the real metal), hcp Zn (space group P6_3/mmc), grey Sn (space group Fd-3m), O₂ molecules and orthorhombic S₈ (space group Fddd)."]}}, {"method": "r²SCANh", "program": "our DFT code", "values": {"formation energy": -1.434}, "vCPU_hours": 0.65, "longest_run": "Our DFT code, r²SCANh relaxation (24 atoms, 8 k-points, 4 steps): 46 s on 16 vCPUs (AMD EPYC)", "notes_on_the_results": {"notes": ["Its formation energy is from fcc Sr (space group Fm-3m, ferromagnetic in the lowest state that our search found in r²SCANh, unlike the real metal; the moments lower it by about 15 meV per atom), hcp Zn (space group P6_3/mmc), grey Sn (space group Fd-3m), O₂ molecules and orthorhombic S₈ (space group Fddd)."]}}, {"method": "HSE06, corrected for spin–orbit coupling", "program": "our DFT code", "structure_from": "HSE06", "spin_orbit_shift_from": {"formation energy": "r²SCAN+SOC in our DFT code"}, "values": {"formation energy": -1.332}, "vCPU_hours": 0.85, "longest_run": "Our DFT code, HSE06+SOC single point (24 atoms, 8 k-points): 2.8 min on 16 vCPUs (AMD EPYC)", "notes_on_the_results": {"notes": ["Its formation energy is from fcc Sr (space group Fm-3m, ferromagnetic in the lowest state that our search found in HSE06, unlike the real metal; the moments lower it by about 5 meV per atom), hcp Zn (space group P6_3/mmc), grey Sn (space group Fd-3m), O₂ molecules and orthorhombic S₈ (space group Fddd)."]}}]}, "without_a_value": [{"methods": ["AM05 in VASP"], "why": "It ran, and gave no value of this that we count. Its report says: Elemental O couldn't be calculated in AM05, so there is no formation energy."}, {"methods": ["revTPSS in VASP"], "why": "Our set-up doesn't run it."}, {"methods": ["r²SCAN-L in VASP"], "why": "Our set-up doesn't run it."}, {"methods": ["OFR2 in VASP"], "why": "Our set-up doesn't run it."}], "notes_on_the_results": {"notes_on_several_methods": [{"methods": ["r²SCAN", "r²SCAN, corrected for spin–orbit coupling"], "note": "Its formation energy is from fcc Sr (space group Fm-3m, ferromagnetic in r²SCAN, unlike the real metal; the moments lower it by about 8 meV per atom), hcp Zn (space group P6_3/mmc), grey Sn (space group Fd-3m), O₂ molecules and orthorhombic S₈ (space group Fddd)."}]}}